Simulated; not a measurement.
{"formula": "MnNi", "space_group": "Pm-3m", "property": "dilute substitutional solute", "of": {"solute": "Al"}, "method": {"name": "r²SCAN supercell, relaxed in a fixed cell and corrected for its strain", "program": "dft", "known_error": "In pure non-magnetic metals, plain r²SCAN missed 22 measured heats of solution by 0.13 eV on average and up to 0.5, 32 changes of volume by 0.6 Å³ and up to 3.8, with transition metals' the worst, and 18 bindings with a vacancy by 0.07 eV and up to 0.2, and all three heats at saturation were 0.3 to 0.7 eV too high; no compound was checked; no magnet was checked in this functional."}, "notes": ["One atom of Al took the place of one of Mn or Ni in a ferromagnetic supercell of 64 atoms that repeats every 10.1 Å, and the atoms were relaxed in the fixed cell. Each of two unlike sites was calculated.", "The remaining notes are on the crystal's structure and ground state.", "r²SCAN can give a metal moments that are too large, or that the real one lacks, and can choose the wrong order.", "r²SCAN's large moments on Mn made several metals' volumes over 5% too large in our tests."], "structure": {"cell": {"a": 2.921}, "sites": [["Mn", "1a", 0, 0, 0], ["Ni", "1b", 0.5, 0.5, 0.5]], "relaxed_in": "r²SCAN", "starting_structure": "a calculated one from the Materials Project"}, "values": {"replaces": "Mn", "heat_of_solution_from_its_element_eV": -1.09, "chemical_potential_of_the_replaced_atom_for_that_heat_from_its_element_eV": -0.47, "heat_of_solution_at_saturation_eV": 0.21, "change_of_volume_Å3_per_solute_atom": -1.7}, "ground_state": {"method": "r²SCAN", "program": "dft", "energy_above_hull_meV_per_atom": 0, "magnetic_order": "ferromagnetic"}, "notes_on_the_results": {"notes": ["Its heat of solution on Mn is −1.09 eV, counted from fcc Al (space group Fm-3m), so dissolving it gives off heat. That is for the growth of the host that favours the solute most, with a chemical potential, counted from the element at 0 K, of −0.47 eV for Mn, in equilibrium with solid MnNi₃ from the Materials Project. The heat would be −0.42 eV on Ni, in the growth that favours each. So those differences needn't be site preferences. The Al prefers the site of Mn to that of Ni by 1.14 eV where the host is grown poorest in Mn, and the site of Mn to that of Ni by 0.21 eV where it is poorest in Ni. At saturation the heat on Mn is 0.21 eV, with chemical potentials, counted from the elements at 0 K, of −0.84 eV for Al and −0.01 eV for Mn, in equilibrium with solid Ni₂MnAl from the Materials Project. The higher the heat at saturation, the less dissolves.", "With the Al on Mn, relaxing moves the nearest atoms: 8 Ni by 0.01 Å inwards; 6 Mn by 0.01 Å inwards. The Al stays on the site, and as nearest neighbours has 8 Ni at 2.52 Å and 6 Mn at 2.91 Å. By the cell's stress and the host's bulk modulus, each atom of Al would shrink the crystal by 1.7 Å³, or 14% of a mean atom's volume. The Al has next to no moment. It changes the crystal's net moment by −4.55 μB.", "On Ni the Al would change the volume by +3.7 Å³, and has 8 Mn at 2.58 Å and 6 Ni at 2.90 Å.", "No site between the atoms was calculated. Each cell was relaxed again after the Al had been pushed 0.3 Å off its place, so that no symmetry could hold it. That gained no more than 0.02 eV. A lower form may still have been missed. Zero-point motion and the entropy of vibrations are left out."]}, "run_times": {"this_property": ["Choice of a supercell: 3 s on 16 vCPUs (AMD EPYC).", "r²SCAN single point (2 atoms, 6,912 k-points, spin-polarised): 10 s on 4 vCPUs (AMD EPYC).", "r²SCAN single point, 2 runs (2 atoms, 6,912 k-points, spin-polarised): 9 s each on 4 vCPUs (AMD EPYC).", "r²SCAN single point, 2 runs (64 atoms, 6×6×6 k-mesh, spin-polarised): 1.7 to 2.5 min each on 16 vCPUs (AMD EPYC).", "r²SCAN relaxation in a fixed cell, 6 runs (64 atoms, 3×3×3 k-mesh, spin-polarised): from 33 s to 4.5 min (both of those: 4 steps) on 16 vCPUs (AMD EPYC), summing to 11 min.", "Together these used 4.2 vCPU-hours.", "Its runs, timed or not, include those on the perfect crystal, but not any shared ones behind its elements' energies and its competing phases."]}}